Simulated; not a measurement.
{"formula": "CaY2Mg5", "space_group": "I4/mmm", "property": "altermagnetism and spin splitting", "method": {"name": "r²SCAN", "program": "dft", "known_error": "Its classing of a given order agreed with a second analysis for all 137 antiferromagnets in our tests, so it is as sure as the calculated order and structure."}, "caution": "The crystal's structure or ground state is in some doubt; see the notes after the results.", "values": {"is_altermagnet": false, "largest_spin_moment_within_a_sphere_μB": 0.19}, "structure": {"cell": {"a": 5.303, "c": 15.384}, "sites": [["Ca", "2a", 0, 0, 0], ["Y", "4e", 0, 0, 0.2578], ["Mg", "2b", 0, 0, 0.5], ["Mg", "8g", 0, 0.5, 0.1214]], "relaxed_in": "r²SCAN", "starting_structure": "a calculated one from the Alexandria database"}, "ground_state": {"method": "r²SCAN", "program": "dft", "energy_above_hull_meV_per_atom": 51, "magnetic_order": "antiferromagnetic", "kind_of_order_is_decided_in_this_method": false}, "notes_on_the_results": {"notes": ["In the calculated order, spins are parallel out to 5.30 Å, and opposed in all of the Y–Y pairs at 7.45 Å and in none at 7.50 Å. The real crystal's pattern can be another.", "It isn't an altermagnet, since a translation takes one spin's atoms to the other's, which makes the two spins' bands the same at every k-point. None of the orders that were searched is one.", "The remaining notes are on the crystal's structure and ground state.", "The magnetic order is undecided, since the lowest states are too close to rank with confidence. DFT often gives a metal weak moments that the real one lacks, so this one's may not be real."]}}